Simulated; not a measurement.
{"formula": "SrCo4In2Ge4", "space_group": "I-42m", "property": "elastic stiffness", "method": {"name": "r²SCAN, from the stresses under strains of about 1% with the atoms relaxed, at 0 K", "program": "dft", "known_error": "In our tests of r²SCAN on semiconductors and insulators without moments, the bulk modulus was typically 6% from the measured one (167 crystals), and the shear modulus 4%, mostly too high (57). The strained cells have tetrahedra with Blöchl's correction."}, "notes": ["The constants are the independent ones, in Voigt's notation, with x along a and y in the plane of a and b.", "The first three moduli are a polycrystal's, as Hill's means of Reuss's and Voigt's bounds, and they give the sound speeds and the Debye temperature. The hydrostatic bulk modulus is a single crystal's, in the limit of zero pressure. The minimum conductivity is Cahill's estimate of what vibrations alone would carry in the same solid fully disordered, at high temperature, and isn't the crystal's.", "An elastically stable crystal can still have unstable vibrations.", "The remaining notes are on the crystal's structure and ground state.", "r²SCAN puts the magnetic metals Cr, Fe and Co too low in energy beside many of their compounds, so one that has been made can seem unstable, most of all where that element is among its competing phases.", "In an intermetallic compound, boride, carbide or silicide of a transition metal, the gap in r²SCAN can be too wide as well as too narrow."], "values": {"bulk_modulus_GPa": 120, "shear_modulus_GPa": 79.1, "young_modulus_GPa": 194, "poisson_ratio": 0.23, "elastically_stable": true, "elastic_constants_GPa": {"C11": 228, "C12": 42.6, "C13": 81.5, "C33": 212, "C44": 89.4, "C66": 68.1}, "density_g_per_cm3": 7.67, "hydrostatic_bulk_modulus_GPa": 120, "bulk_modulus_bounds_GPa": [120, 120], "shear_modulus_bounds_GPa": [77.9, 80.2], "universal_anisotropy_index": 0.15, "bulk_over_shear_modulus": 1.51, "young_moduli_along_x_y_z_GPa": [196, 196, 163], "linear_compressibilities_along_x_y_z_per_TPa": [2.97, 2.97, 2.43], "longitudinal_sound_speed_km_per_s": 5.42, "transverse_sound_speed_km_per_s": 3.21, "mean_sound_speed_km_per_s": 3.56, "debye_temperature_K": 415, "minimum_lattice_thermal_conductivity_W_per_m_K": 1.0}, "structure": {"cell": {"a": 6.658, "c": 8.243}, "sites": [["Sr", "2a", 0, 0, 0], ["Co", "8i", 0.1466, 0.1466, 0.399], ["In", "4c", 0, 0.5, 0], ["Ge", "8i", 0.1888, 0.1888, 0.6938]], "relaxed_in": "r²SCAN", "starting_structure": "a calculated one, made by putting other elements into a structure from the Materials Project or the Crystallography Open Database and relaxing it with the learned potential PET-OMat"}, "ground_state": {"method": "r²SCAN", "program": "dft", "energy_above_hull_meV_per_atom": 27, "magnetic_order": "none"}, "run_times": {"this_property": ["r²SCAN relaxation in a fixed cell for the elastic constants, 4 runs (11 atoms, 11×11×11 k-mesh, 4 steps): 40 to 75 s each on 16 vCPUs (AMD EPYC), summing to 3.5 min."]}}